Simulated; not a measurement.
{"formula": "K6Na14ZnTl18", "space_group": "Pm-3", "property": "relaxed structure and formation energy", "method": {"name": "r²SCAN", "program": "our DFT code", "known_error": "On alloys and other crystals with few anions or none in our tests, it missed measured formation enthalpies by 0.05 eV per atom and volumes by 1.5% on average. Its competing phases and elements may have used any of our builds. Put on one zero, their energies agreed within 0.13 meV per atom in nine of ten, but about one magnetic run in fifty ended in another state."}, "notes": ["A learned potential took the relaxation's first steps, and DFT finished it. No distortion of lower symmetry was looked for, except any that an order of spins or orbitals brings, so the crystal may be unstable against one.", "The hull is built from a list of measured and predicted phases of these elements, in the same method. Most of those were relaxed by a learned potential and then loosely by DFT, which in a few left the potential's cell as it was.", "Without spin–orbit coupling, which lowers free atoms of Tl, Pb, Bi and Po, the cohesive energy is too high.", "A label such as Na1 counts that element's sites, in the structure's order.", "Our list of phases has no other structure of this formula, so none was compared.", "With spin–orbit coupling a gap in r²SCAN is usually too narrow, so it needn't be nearer the real one than the gap without."], "caution": "Some of these results are doubtful; see the notes after them.", "structure": {"cell": {"a": 10.576}, "sites": [["K", "6f", 0.1881, 0, 0.5], ["Na", "6g", 0.3312, 0.5, 0], ["Na", "8i", 0.2809, 0.2809, 0.2809], ["Zn", "1a", 0, 0, 0], ["Tl", "6h", 0.2792, 0.5, 0.5], ["Tl", "12j", 0, 0.1534, 0.2521]], "relaxed_in": "r²SCAN", "before_relaxation": {"source": "a calculated one from the Materials Project", "space_group": "Pm-3", "cell": {"a": 10.818}, "sites": [["K", "6f", 0.1884, 0, 0.5], ["Na", "6g", 0.33, 0.5, 0], ["Na", "8i", 0.2801, 0.2801, 0.2801], ["Zn", "1a", 0, 0, 0], ["Tl", "6h", 0.2799, 0.5, 0.5], ["Tl", "12j", 0, 0.1539, 0.2522]]}}, "values": {"formation_energy_eV_per_atom": -0.186, "energy_above_hull_meV_per_atom": 1, "cohesive_energy_eV_per_atom": 1.7, "band_gap_eV": 0.25, "gap_is_direct": false, "least_direct_gap_eV": 0.36, "density_g_per_cm3": 6.04, "volume_Å3_per_atom": 30.33, "magnetic_order": "none", "formation_energy_with_spin_orbit_eV_per_atom": -0.227, "band_gap_with_spin_orbit_eV": 0.0, "states_at_fermi_level_with_spin_orbit_per_eV_per_atom": 0.015, "dimensions_of_bonding": 3, "is_polar": false, "nearest_neighbours_Å": {"Zn–Tl": 3.12, "Na–Tl": 3.23, "K–Tl": 3.67}, "neighbours": {"K": "6 Tl (4 at 3.67 and 2 at 3.73 Å), 8 Na (2 at 3.75, 4 at 3.89 and 2 at 4.03 Å) and 1 K at 3.98 Å", "Na1": "4 Tl (2 at 3.23 and 2 at 3.45 Å), 5 Na (1 at 3.57 and 4 at 3.81 Å) and 4 K (2 at 3.75 and 2 at 4.03 Å)", "Na2": "6 Tl at 3.28 Å, 3 Na at 3.81 Å and 3 K at 3.89 Å", "Zn": "12 Tl at 3.12 Å [icosahedron]", "Tl1": "6 Na (4 at 3.28 and 2 at 3.45 Å) and 4 Tl at 3.30 Å", "Tl2": "1 Zn at 3.12 Å, 3 Na (1 at 3.23 and 2 at 3.28 Å), 5 Tl (1 at 3.25 and 4 at 3.29 Å) and 3 K (2 at 3.67 and 1 at 3.73 Å) [icosahedron]"}, "lowest_mixture_of_other_formulas": [{"formula": "K2Na5Tl6", "space_group": "Pm-3", "share_of_atoms": 0.814, "formation_energy_eV_per_atom": -0.192, "structure_is_by_analogy": true}, {"formula": "K6Na4Tl13", "space_group": "Im-3", "share_of_atoms": 0.102, "formation_energy_eV_per_atom": -0.185, "structure_is_from": "the Materials Project"}, {"formula": "NaTl", "space_group": "Fd-3m", "share_of_atoms": 0.056, "formation_energy_eV_per_atom": -0.165, "structure_is_from": "the Materials Project"}, {"formula": "KZn13", "space_group": "Fm-3c", "share_of_atoms": 0.028, "formation_energy_eV_per_atom": -0.105, "structure_is_from": "the Materials Project"}], "energy_above_that_mixture_meV_per_atom": 1}, "notes_on_the_results": {"notes": ["The values with spin–orbit coupling rest on a further run, with no atom moved. All the others leave it out. In our tests on six compounds, our DFT code and VASP differed by 0.01 eV per atom on average in the coupling's effect on the formation energy. The states at the Fermi level that it has with the coupling are averaged over about 0.1 eV, and the mesh of k-points doesn't resolve so few.", "With a gap as narrow as this crystal's, r²SCAN can put the wrong valley lowest, as it does in Ge.", "The formation energy is relative to bcc K, bcc Na, hcp Zn and hcp Tl.", "The relaxed crystal is itself among the listed phases, one from the Materials Project, and the Materials Project or the COD lists a sample in its space group.", "No moments survive from a start with parallel spins.", "The band gap is indirect, from a point near k = (0.09, 0, 0) to X. At their nearest, the two edges' k-points lie 0.24 Å⁻¹ apart. The least direct gap lies at a point near k = (0.5, 0.07, 0). Here k is in the reciprocal axes of the conventional cell.", "With spin–orbit coupling any gap is at most 0.03 eV.", "In r²SCAN, a gap as narrow as this crystal's is often half the real one, or less."]}, "run_times": {"relaxation_and_ground_state": ["The learned potential PET-MAD, first guess at the structure, which DFT may not use (39 atoms): 12 s on 4 vCPUs (Intel Xeon).", "Our DFT code, r²SCAN single point, 5 runs (39 atoms): from 9 s (32 k-points) to 16 s (3×3×3 k-mesh, spin-polarised) on 16 vCPUs, summing to 57 s.", "Our DFT code, r²SCAN relaxation, 2 runs (39 atoms): 19 s (3×3×3 k-mesh, 5 steps) and 25 s (32 k-points, 3 steps) on 16 vCPUs (AMD EPYC).", "Our DFT code, r²SCAN single point with band energies, 3 runs (39 atoms, 3×3×3 k-mesh): from 28 s (bands at 23 k-points) to 36 s (bands at 41 k-points) on 16 vCPUs (AMD EPYC), summing to 1.7 min.", "Our DFT code, r²SCAN+SOC single point with band energies (39 atoms, 3×3×3 k-mesh, bands at 10 k-points): 1.9 min on 16 vCPUs (Intel Xeon).", "Our DFT code, r²SCAN+SOC single point with density of states (39 atoms, 3×3×3 k-mesh, 6×6×6 k-mesh for the density of states): 15 min on 16 vCPUs (AMD EPYC).", "Together these used 5.3 vCPU-hours."]}}